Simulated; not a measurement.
{"formula": "ErVF6", "space_group": "Fm-3m", "property": "refractive index and optical absorption", "method": {"name": "r²SCAN+U by independent particles, moved to HSE06's gap, without excitons, local fields, phonons or spin–orbit coupling", "program": "our DFT code", "known_error": "We have no test on magnets or with 4f electrons held in the core, and in our tests on 54 other crystals with direct gaps over 1.2 eV, it missed the refractive index measured below the gap by 3% on average."}, "notes": ["The onsets share the error of HSE06's gap. In our tests on 44 magnetic insulators of 3d metals, HSE06 missed the measured gap, mostly an edge of absorption, by 0.7 eV on average, and was usually too wide.", "The remaining notes are on the crystal's structure and ground state.", "Er is calculated as trivalent, with its 4f electrons held in the core, so their moment and levels are left out. Its PAW file is pslibrary's, regenerated with an added f projector that was set by agreement with VASP.", "In our tests on five chlorides and bromides, the gap in r²SCAN with a U was up to 1.5 eV too narrow. We have tested no fluoride, whose gap may be several eV too narrow.", "r²SCAN+U can choose the wrong magnetic order, or give one to a crystal that really has none."], "caution": "The crystal's structure or ground state is in some doubt; see the notes after the results.", "values": {"refractive_index_at_long_wavelengths": 1.42, "electronic_permittivity": 2.01, "refractive_index_at_589_nm": 1.43, "abbe_number": 65, "onset_of_direct_absorption_at_1_per_μm_eV": 3.77, "onset_above_band_gap_eV": 0.24, "onset_of_direct_absorption_at_10_per_μm_eV": 7.57, "direct_absorption_at_589_nm_per_μm": 0, "efficiency_of_an_ideal_solar_cell_0.5_μm_thick_by_direct_absorption_percent": 0.3}, "structure": {"cell": {"a": 8.16}, "sites": [["Er", "4a", 0, 0, 0], ["V", "4b", 0.5, 0.5, 0.5], ["F", "24e", 0.2623, 0, 0]], "relaxed_in": "r²SCAN+U (U = 1 eV on V)", "starting_structure": "a calculated one from the Open Quantum Materials Database"}, "ground_state": {"method": "r²SCAN+U", "program": "our DFT code", "energy_above_hull_meV_per_atom": 52, "magnetic_order_without_4f_moments": "ferromagnetic", "kind_of_order_is_decided_in_this_method": false}, "notes_on_the_results": {"notes": ["Every transition is moved up by 1.84 eV, which makes the least direct gap 3.72 eV, as in HSE06. The band gap in HSE06 is 3.53 eV, and without phonons nothing is absorbed between the two.", "The transition across r²SCAN+U's least direct gap, at X, is forbidden or nearly so: its Kane energy 2|p|²/m is under 0.01 eV. No transition at that point up to 3.0 eV higher has a mean Kane energy of 1 eV.", "The polarisations' onsets lie close together: their spread, from where one reaches 1 per μm to where all do, is 0.02 eV.", "Up to 11 eV, the mean ε₂, smoothed by 0.1 eV, has peaks of 0.82 at 7.7 eV, 0.73 at 8.5 eV, 0.75 at 8.9 eV and 1.9 at 10.2 eV.", "In a magnet one shift for all transitions is crude, and those within an ion's own shell, which colour many such crystals, are missing. Its magnetic order, with its orbitals, has less symmetry than the given structure, and so adds to any difference between polarisations. Domains, or warmth, would average that part out. The 4f electrons of Er are held in the core, so every transition from or to them is missing, and the real crystal can absorb light below these onsets.", "The remaining notes are on the crystal's structure and ground state.", "The magnetic order is undecided, since the lowest states are too close to rank with confidence.", "The gap depends on the order: in r²SCAN+U and on the same k-points, another state, with opposed spins and no net moment, has a gap that is 0.12 eV wider."]}, "run_times": {"this_property": ["Our DFT code, HSE06 single point (8 atoms, 4×4×4 k-mesh, spin-polarised): 33 s on 16 vCPUs (AMD EPYC).", "Our DFT code, r²SCAN+U single point with independent-particle optics (8 atoms, 400 k-points, 72 bands, k·p interpolation between the k-points, spin-polarised): 68 s on 4 vCPUs (AMD EPYC).", "Our DFT code, r²SCAN+U single point with independent-particle optics (8 atoms, 400 k-points, 1 k-point for the optics, 23 empty bands, spin-polarised): 32 s on 4 vCPUs (AMD EPYC).", "Together these used 15 vCPU-minutes."]}}